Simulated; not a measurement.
{"formula": "CoNiSi4", "space_group": "P4/mmm", "property": "a calculation that gave no result", "of": {"calculation": "a search for hops in a learned potential", "settings": {"ion": "Si", "by": "vacancy"}}, "method": {"name": "a search for hops in a learned potential, for the crystal as relaxed in r²SCAN", "program": "UPET 0.3.1, and the DFT code"}, "structure": {"cell": {"a": 3.773, "c": 5.33}, "sites": [["Co", "1a", 0, 0, 0], ["Ni", "1d", 0.5, 0.5, 0.5], ["Si", "4i", 0, 0.5, 0.2458]], "relaxed_in": "r²SCAN", "starting_structure": "an ordered model of a disordered alloy, made by putting other elements into a structure from the Materials Project or the Crystallography Open Database and relaxing it with the learned potential PET-OMat"}, "ground_state": {"method": "r²SCAN", "program": "dft", "energy_above_hull_meV_per_atom": 0, "magnetic_order": "none"}, "notes_on_the_results": {"notes": ["No barrier is given for Si by vacancies, since the lowest path that was found between Si's own sites needs a hop of 2.67 Å, while Co's lie 2.30 Å from them, so that a cycle of jumps through those, which isn't tried, may be lower. So DFT had no sound path to calculate. The search ran in the learned potential PET-MAD, in a supercell of 48 atoms that repeats every 9.2 Å, with the crystal's lattice held. The vacancy and its saddles were then relaxed again in a cell of 288 atoms (15.1 Å), whose energies are given. Energies are counted from the vacancy's lowest form. The lowest hops are one of 2.62 Å along c, with its saddle at 1.33 eV; one of 2.67 Å along ⟨110⟩, at 1.56 eV; one of 2.71 Å along c, at 1.88 eV. Of 7 candidate hops, 3 were followed to a saddle. As the potential relaxes them, without DFT, the hops that it followed to a saddle cross the crystal in the ab plane at 1.56 eV, which fails a check and may be far off. That figure doesn't count as a value. Every barrier, place, length and energy here, but the perfect crystal's, comes from structures that the learned potential relaxed and DFT didn't. Within one search, any second potential only recalculates the energies, with no atom moved, and its figures aren't given here."]}, "run_times": {"this_calculation": ["The learned potential PET-MAD, relaxations and nudged elastic bands for a vacancy's hops (47 atoms, at least 3 paths, minima and saddles relaxed again with 287 atoms): 1.9 min on 16 vCPUs (Intel Xeon)."]}}